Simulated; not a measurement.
{"formula": "CmIn", "space_group": "P4/mmm", "property": "optical response and colour of a metal", "method": {"name": "r²SCAN", "program": "dft", "known_error": "In our tests on 21 metals, its reflectance near 633 nm missed the measured one by 4 percentage points in the median, but by 19 to 28 in copper, TiN and AuAl₂, and in an earlier test by 38 in VN."}, "notes": ["The spectrum is that of independent particles, without local fields or spin–orbit coupling. The free electrons' damping isn't calculated, but taken as 0.1 eV. The transitions between bands are smeared by 0.1 eV, and their lifetimes, which would smooth peaks and dips, are left out.", "A reflectance is a flat surface's at normal incidence, and the colour is that of its mirror reflection in daylight. They and ε are means over polarisations. The film is free-standing and has that mean ε, and the sunlight is AM1.5G. The sphere is far smaller than the wavelength, and a value for a range is a mean over photon energy.", "These are the figures of the magnetic order that is given, and can change much with that order. The plasma energy and colour can be far off if the moments are false. Correlation, which makes the electrons of a narrow f band heavier, is left out, so the real plasma energies are probably lower. r²SCAN misplaces the f levels of Cm, so the transitions from or to them are unreliable.", "The lowest plasmon is taken as the first energy at which ε₁ rises through zero with an ε₂ under 2, or under 5 if that zero is sharp. The strongest peak of energy loss can lie far higher. Over 8 eV ε₁ often grazes zero, so the plasmon can be many eV wide, and another zero could have counted. Its energy hasn't been tested against measurement.", "The remaining notes are on the crystal's structure and ground state.", "Nearly all the compounds of Cm from which the hull is built are copies of like elements' compounds, so a missing competing phase is likelier than usual.", "r²SCAN can choose the wrong magnetic order in a metal."], "structure": {"cell": {"a": 3.443, "c": 4.607}, "sites": [["Cm", "1a", 0, 0, 0], ["In", "1d", 0.5, 0.5, 0.5]], "relaxed_in": "r²SCAN", "starting_structure": "a calculated one, made by putting other elements into a structure from the Materials Project or the Crystallography Open Database, with its cell estimated from like compounds, by learned potentials and a fit to DFT's volumes"}, "values": {"unscreened_plasma_energy_of_free_electrons_eV": 4.07, "least_unscreened_plasma_energy_over_polarisations_eV": 1.98, "polarisation_of_plasmon_and_onset": "across c", "lowest_plasmon_eV": 12.57, "interband_onset_eV": null, "reflectance_percent": {"450 nm": 51, "550 nm": 54, "633 nm": 56, "650 nm": 56}, "permittivity_at_633_nm": {"ε1": -0.82, "ε2": 21}, "interband_ε2": {"0.5 eV": 44, "0.75 eV": 28, "1 eV": 23, "1.25 eV": 28, "1.5 eV": 25, "2 eV": 20, "3 eV": 14, "5 eV": 7.7}, "plasmonic_quality_−ε1/ε2_at_633_nm": 0.04, "colour_CIELAB": {"L*": 79, "a*": 0, "b*": 3, "C*": 3}, "sunlight_absorbed_by_an_opaque_piece_percent": 43, "daylight_through_a_10_nm_film_percent": 23, "width_of_hyperbolic_range_eV": 0.0, "absorption_of_a_small_sphere_in_water_um2_per_um3": {"400 to 700 nm": 16, "700 to 1350 nm": 5.3}, "mean_interband_ε2_from_800_to_2500_nm": 28}, "ground_state": {"method": "r²SCAN", "program": "dft", "energy_above_hull_meV_per_atom": 0, "magnetic_order": "antiferromagnetic"}, "notes_on_the_results": {"notes": ["The free electrons' plasma energy is 4.07 eV (4.8 across c and 2.0 along c). The plasmon is given for light polarised across c, where the crystal conducts best. That polarisation's ε₁ first rises through zero at 1.03 eV, but with an ε₂ of 22 that is too damped to count as a plasmon. The lowest zero that is sharp, or has little loss, is the plasmon at 12.57 eV.", "For light polarised across c, the ε₂ of the transitions between bands is already over 1 at 0.3 eV, the lowest energy that is looked at, so no onset is given. A clear window, in which it stays under 1 just above the plasmon, is looked for only where the plasmon lies under 5 eV.", "At 633 nm, by axis, ε is −3.3 + 20i across c and 4.1 + 23i along c. Depending on the polarisation, it reflects 57% across c and 53% along c, a contrast of 4 points.", "The absorption of a small sphere of it in water has no strong, clear peak between 0.5 and 5 eV, but rises to 67 μm² per μm³ by 5 eV. The sphere's plasmon needs ε₁ near −3.5 and a small ε₂.", "From 0.3 eV, the lowest energy that is looked at, to 1.03 eV, ε₁ is negative for one polarisation and positive for another, and that is the widest of several such stretches. But to count as hyperbolic it has to be larger in size than ε₂ in both, and no such range is 0.05 eV wide. Within that stretch it comes nearest at 0.46 eV, where ε is −80 + 64i across c and 14 + 59i along c."]}, "run_times": {"this_property": ["r²SCAN single point with independent-particle optics (4 atoms, 1,960 k-points, 55 empty bands, k·p interpolation between the k-points, spin-polarised): 50 min on 4 vCPUs (Intel Xeon)."]}}